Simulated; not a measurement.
{"formula": "KAg3Mn(CN)6", "space_group": "P312", "property": "band gap and magnetic moments under pressure", "method": {"name": "r²SCAN, from cells of slightly less and more volume with the shape and atoms relaxed, at 0 K", "program": "dft", "known_error": "In our tests of r²SCAN on nine mostly stiff crystals without moments, the gap's dE/d ln V was on average 1.0 eV from the measured one and its dE/dP 7 meV per GPa, though a soft crystal's error per GPa can be many times that, and those tests say nothing of a magnet's slopes."}, "notes": ["The remaining notes are on the crystal's structure and ground state.", "r²SCAN can choose the wrong magnetic order, or give one to a crystal that really has none."], "caution": "The crystal's structure or ground state is in some doubt; see the notes after the results.", "structure": {"cell": {"a": 6.757, "c": 8.212}, "sites": [["K", "1a", 0, 0, 0], ["Ag", "3k", 0.8263, 0.1737, 0.5], ["Mn", "1c", "1/3", "2/3", 0], ["C", "6l", 0.3398, 0.0166, 0.2857], ["N", "6l", 0.0756, 0.4066, 0.1643]], "relaxed_in": "r²SCAN", "starting_structure": "a measured one from the Crystallography Open Database"}, "values": {"gap_slope_with_pressure_meV_per_GPa": -179, "gap_slope_with_log_volume_eV": 2.65, "least_direct_gap_slope_with_log_volume_eV": 2.64, "log_moment_slope_with_log_volume": -0.03, "hydrostatic_bulk_modulus_GPa": 14.7}, "ground_state": {"method": "r²SCAN", "program": "dft", "energy_above_hull_meV_per_atom": 298, "band_gap_eV": 1.97, "magnetic_order": "antiferromagnetic"}, "notes_on_the_results": {"notes": ["With 2% less and more volume (steps of 0.02 in ln V), and the shape and atoms relaxed, in the same magnetic order, the pressure changes by +0.31 and −0.28 GPa, which is a bulk modulus of 14.7 GPa. Each 1% of volume changes a by 0.63% and c by −0.26%.", "The r²SCAN gap changes by −52 meV when squeezed and by +54 meV when stretched, so dE/d ln V is 2.65 eV and dE/dP is −179.4 meV per GPa.", "The gap stays direct, so the least direct gap has nearly the same slope.", "The integral of the spin density's size, which is 0.30 μB per atom, changes by +0.06% when squeezed and by −0.06% when stretched, so d ln m/d ln V is −0.03.", "The remaining notes are on the crystal's structure and ground state.", "Without a U, the gap in r²SCAN of a compound with moments on an open d shell can be several times too narrow."]}, "run_times": {"this_property": ["r²SCAN relaxation in a fixed cell, 5 runs (34 atoms, 75 k-points, spin-polarised): from 40 s (3 steps) to 2.6 min (4 steps) on 16 vCPUs, summing to 6.3 min.", "r²SCAN single point with band energies, 3 runs (34 atoms, 75 k-points, bands at 18 k-points, spin-polarised): 35 to 48 s each on 16 vCPUs (AMD EPYC), summing to 2.2 min.", "Together these used 2.3 vCPU-hours."]}}